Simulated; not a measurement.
{"property": "formation energy of a vacancy, by several methods", "host": "ZnO", "host_structure": "wurtzite", "defect": "neutral vacancy of O", "charge": 0, "unpaired_electrons": 0, "definition": "The energy to take one atom of O out of the crystal and into half a free O₂ molecule in its triplet, which each method calculates in a box of 11 Å at Γ, with no empirical correction. The vacancy was relaxed from one slightly shaken start, and no other form or spin was sought. The neutral state needn't be the stable one.", "in_every_method": "The structures are r²SCAN's, in fixed supercells on the host's r²SCAN lattice, and the other methods' values are at those. A method shares the doubts of those that it builds on. There is no zero-point, thermal or spin–orbit term, and the two functionals have no added dispersion term. The values are for supercells with no spin polarisation, and a state with opposite moments on two parts of the defect can be lower.", "check_against_measurements": "The measured energies are few and unsure, and were converted to these references. Those of O vacancies are in MgO, SrO, BaO, Cu₂O and ThO₂, where ThO₂'s is of an ionised vacancy, and the methods agree far better with each other than with MgO's, BaO's and ThO₂'s. Those of F centres are in CsCl, CsBr and CsI.", "methods": [{"method": "r²SCAN", "program": "dft", "how": "Plane-wave PAW DFT at 520 eV, in 300 sites. The structures were relaxed with one mean-value k-point, and the value is from single points with 2×2×2 k-points.", "known_error": "It missed 5 measured O vacancies by 0.98 eV on average (at worst 1.89 too low), and 3 F centres by 0.27.", "formation_energy_eV": 4.07}, {"method": "HSE06", "program": "dft", "how": "r²SCAN's value, plus the change from r²SCAN to HSE06 in self-consistent single points, in 96 sites at 520 eV with 2×2×2 k-points.", "known_error": "It missed 5 measured O vacancies by 1.25 eV on average (at worst 2.31 too low), and 3 F centres by 0.53.", "formation_energy_eV": 3.93}, {"method": "RPA+ on r²SCAN's orbitals", "program": "dft", "how": "r²SCAN's value, plus the change from r²SCAN to exact exchange with random-phase correlation and a local short-range correction, evaluated once on r²SCAN's orbitals. That is for the whole cell of 96 sites at 500 eV, without the cores' correlation, at the one k-point (½, ½, 0).", "known_error": "It missed 5 measured O vacancies by 0.90 eV on average (at worst 1.82 too low), and 3 F centres by 0.13.", "formation_energy_eV": 4.41, "each_run_with_its_scf": ["24.5 minutes on 32 vCPUs, with 26 GiB", "31.0 minutes on 32 vCPUs, with 26 GiB", "0.5 minutes on 32 vCPUs, with 3 GiB"]}, {"method": "RPA+ on HSE06's orbitals", "program": "dft", "how": "HSE06's value, plus the change from HSE06 to exact exchange with random-phase correlation and a local short-range correction, evaluated once on HSE06's orbitals. That is for the whole cell of 96 sites at 500 eV, without the cores' correlation, at the one k-point (½, ½, 0).", "known_error": "It missed 5 measured O vacancies by 0.86 eV on average (at worst 1.76 too low), and 3 F centres by 0.12.", "formation_energy_eV": 4.45, "each_run_with_its_scf": ["39.5 minutes on 32 vCPUs, with 35 GiB", "35.2 minutes on 32 vCPUs, with 34 GiB", "1.1 minutes on 32 vCPUs, with 3 GiB"]}, {"method": "CCSD(T) embedded in RPA+", "program": "dft", "how": "The value in RPA+ on HSE06's orbitals, plus the change when coupled cluster with singles, doubles and perturbative triples replaces it for 48 electrons on and around 1 O and 4 Zn in the perfect crystal, and for the same region with its defect, in the same cell and at the same k-point. It keeps about 8 to 11 virtual natural orbitals for each occupied one, with an MP2 correction for more. The rest of the crystal stays in RPA+. The molecule is wholly in CCSD(T).", "known_error": "It missed 5 measured O vacancies by 0.84 eV on average (at worst 1.71 too low), and 3 F centres by 0.05. More virtual orbitals raised MgO's by 0.03 eV, but a Schottky pair's in NaCl by 0.27. No larger region was tried, and it could move a value by tenths of an eV.", "formation_energy_eV": 4.57, "each_run_with_its_scf_and_rpa": ["77.5 minutes on 32 vCPUs, with 37 GiB", "66.0 minutes on 32 vCPUs, with 34 GiB", "1.1 minutes on 32 vCPUs, with 3 GiB", "3.3 minutes on 32 vCPUs, with 8 GiB"]}], "warnings_in_those_runs": {"correlation_precision": "With these settings, the correlated method runs partly below double precision."}, "structures": {"about": "r²SCAN's places in the smaller cell, in Å, of the atoms near the change, in the perfect crystal and then with each defect. A star marks CCSD(T)'s region.", "unit_cell_ang": [[3.235, 0.0, 0.0], [-1.618, 2.802, 0.0], [0.0, 0.0, 5.211]], "supercell_ang": [[0.0, 0.0, 10.422], [0.0, 11.207, 0.0], [-9.705, -5.603, 0.0]], "atoms": ["O* 0.00 0.00 0.00 → absent", "Zn* 0.00 0.00 -1.98 → 0.00 0.00 -1.73", "Zn* -1.62 -0.93 0.63 → -1.44 -0.83 0.55", "Zn* 1.62 -0.93 0.63 → 1.44 -0.83 0.55", "Zn* 0.00 1.87 0.63 → 0.00 1.66 0.55", "O -1.62 -0.93 -2.61 → -1.57 -0.91 -2.56", "O 1.62 -0.93 -2.61 → 1.57 -0.91 -2.56", "O 0.00 1.87 -2.61 → 0.00 1.81 -2.56", "O 0.00 1.87 2.61 → 0.00 1.84 2.54", "O -1.62 -0.93 2.61 → -1.59 -0.92 2.54", "O 1.62 -0.93 2.61 → 1.60 -0.92 2.54", "O -3.24 0.00 0.00 → -3.17 -0.01 0.01", "O 3.24 0.00 0.00 → 3.17 -0.01 0.01", "O 1.62 2.80 0.00 → 1.58 2.75 0.01", "O -1.62 2.80 0.00 → -1.58 2.75 0.01", "O -1.62 -2.80 0.00 → -1.60 -2.74 0.01", "O 1.62 -2.80 0.00 → 1.60 -2.74 0.01", "Zn 0.00 0.00 3.23 → 0.00 0.00 3.25"]}, "run_times": ["r²SCAN relaxation of the crystal, in the DFT code (4 atoms): 12 s on 16 vCPUs (AMD EPYC).", "r²SCAN relaxation, in the DFT code, 3 runs (2 to 299 atoms): 8 to 99 s each on 16 vCPUs (AMD EPYC).", "r²SCAN single point, in the DFT code, 5 runs (2 to 300 atoms): 11 to 338 s each on 16 vCPUs (AMD EPYC).", "HSE06 single point, in the DFT code, 3 runs (2 to 96 atoms): 15 to 139 s each on 16 vCPUs (AMD EPYC).", "RPA+ single point on r²SCAN's orbitals, in the DFT code, 2 runs (95 to 96 atoms): 1,471 to 1,861 s each on 32 vCPUs (AMD EPYC).", "RPA+ single point, in the DFT code, 2 runs (2 atoms): 34 to 67 s each on 32 vCPUs (Intel Xeon).", "RPA+ single point on HSE06's orbitals, in the DFT code, 2 runs (95 to 96 atoms): 2,117 to 2,372 s each on 32 vCPUs (AMD EPYC).", "CCSD(T) within RPA+ single point on HSE06's orbitals, in the DFT code, 2 runs (95 to 96 atoms): 3,962 to 4,654 s each on 32 vCPUs (AMD EPYC).", "CCSD(T) within RPA+ single point, in the DFT code (2 atoms): 201 s on 32 vCPUs (Intel Xeon)."]}